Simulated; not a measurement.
{"formula": "Cs2TlTeSe", "space_group": "P2_1/m", "property": "plasma frequency and Fermi velocity", "method": {"name": "r²SCAN+rVV10", "program": "The DFT code and BoltzTraP2 26.3.1", "known_error": "In our tests on 28 metals, its plasma frequencies missed the measured ones by 13% in the median and were mostly too high, most of all in the magnets Fe and FeSn, at 1.7 and 2.6 times the measured."}, "notes": ["BoltzTraP2 interpolated the bands from 396 irreducible k-points. The sums over the Fermi surface are at 300 K, without spin–orbit coupling. The plasma frequency is Drude's, unscreened. All electrons are taken to have one mean free path λ, which isn't calculated. Correlations that make electrons heavier are left out."], "caution": "Some of these results are doubtful; see the notes after them.", "structure": {"cell": {"a": 8.143, "b": 5.722, "c": 8.957, "beta": 93.6}, "sites": [["Cs", "2e", 0.1332, 0.25, 0.449], ["Cs", "2e", 0.2418, 0.25, 0.9856], ["Tl", "2e", 0.5493, 0.25, 0.6631], ["Te", "2e", 0.5944, 0.25, 0.3142], ["Se", "2e", 0.8611, 0.25, 0.7811]], "relaxed_in": "r²SCAN+rVV10", "starting_structure": "a calculated one from the Alexandria database"}, "values": {"plasma_frequency_eV": 2.41, "rms_fermi_velocity_1e5_m_per_s": 8.29, "resistivity_times_mean_free_path_1e-16_ohm_m2": 70.3, "lowest_plasma_frequency_eV": 0.12, "highest_plasma_frequency_eV": 4.16, "resistivity_times_mean_free_path_along_best_axis_1e-16_ohm_m2": 23.5, "resistivity_times_mean_free_path_along_worst_axis_1e-16_ohm_m2": null}, "ground_state": {"method": "r²SCAN+rVV10", "program": "dft", "energy_above_hull_meV_per_atom": 29, "magnetic_order": "none"}, "notes_on_the_results": {"notes": ["The plasma frequency is 4.16 eV along b, 0.26 at 8° from [101] and 0.12 at 2° from [10−1], with a root mean square of 2.41. On their own k-mesh, these sums have 0.13 states per eV and atom at the Fermi level.", "The resistivity times λ is 23.5 × 10⁻¹⁶ Ω m² along b, 6200 at 8° from [101] and 29000 at 3° from [10−1], with a harmonic mean of 70.3. A product of over 999 isn't given as a value, since it is only rough, and the k-mesh's noise can make it far too low.", "A plasma frequency under 0.2 eV may be mostly the k-mesh's noise.", "Its free electrons move almost only along one direction. Such a metal often opens a gap by a Peierls distortion, which needs a larger cell or less symmetry than the relaxation allows.", "The remaining notes are on the crystal's structure and ground state.", "The crystal's relaxation moved far from the starting structure."]}, "run_times": {"this_property": ["r²SCAN+rVV10 single point with band energies, 5 runs (10 atoms, 120 k-points): from 13 s (bands at 60 k-points) to 26 s (bands at 320 k-points) on 16 vCPUs (Intel Xeon), summing to 1.7 min.", "BoltzTraP2, band interpolation and Boltzmann transport, 3 runs (10 atoms, 2 bands): from 1 s (60 irreducible k-points) to 2 s (396 irreducible k-points) on 4 vCPUs (AMD EPYC), summing to 4 s.", "Together these used 28 vCPU-minutes."]}}